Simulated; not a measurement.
{"formula": "Ba4Ag", "space_group": "Pm-3m", "property": "relaxed structure and formation energy", "method": {"name": "r²SCAN", "program": "dft", "known_error": "On alloys and other crystals with few anions or none in our tests, it missed measured formation enthalpies by 0.05 eV per atom and volumes by 1.5% on average. Its competing phases and elements may have used any of our builds. Put on one zero, their energies agreed within 0.13 meV per atom in nine of ten, but about one magnetic run in fifty ended in another state."}, "notes": ["A learned potential took the relaxation's first steps, and DFT finished it. No distortion of lower symmetry was looked for, except any that an order of spins or orbitals brings, so the crystal may be unstable against one.", "The hull is built from a list of measured and predicted phases of these elements, in the same method. Most of those were relaxed by a learned potential and then loosely by DFT, which in a few left the potential's cell as it was.", "In our tests the cohesive energies of 22 transition metals missed by 0.4 eV per atom on average, and a compound carries its elements' errors in proportion.", "The states at the Fermi level are averaged over about 0.1 eV.", "A label such as Ba1 counts that element's sites, in the structure's order.", "The formation energy is relative to bcc Ba and fcc Ag."], "values": {"formation_energy_eV_per_atom": -0.069, "energy_above_hull_meV_per_atom": 37, "cohesive_energy_eV_per_atom": 2.27, "band_gap_eV": 0.0, "states_at_fermi_level_per_eV_per_atom": 0.71, "unenhanced_sommerfeld_coefficient_mJ_per_K2_per_mol_of_atoms": 1.67, "density_g_per_cm3": 3.69, "volume_Å3_per_atom": 59.17, "magnetic_order": "none", "dimensions_of_bonding": 3, "is_polar": false, "nearest_neighbours_Å": {"Ba–Ag": 3.33, "Ba–Ba": 4.71}, "neighbours": {"Ba1": "12 Ba at 4.71 Å [cuboctahedron]", "Ba2": "2 Ag at 3.33 Å (180° apart) and 12 Ba at 4.71 Å", "Ag": "6 Ba at 3.33 Å [octahedron]"}, "lowest_mixture_of_other_formulas": [{"formula": "Ba", "share_of_atoms": 0.6}, {"formula": "BaAg", "space_group": "Pnma", "share_of_atoms": 0.4, "formation_energy_eV_per_atom": -0.267, "structure_is_from": "the Materials Project"}], "energy_above_that_mixture_meV_per_atom": 37}, "structure": {"cell": {"a": 6.663}, "sites": [["Ba", "1a", 0, 0, 0], ["Ba", "3c", 0, 0.5, 0.5], ["Ag", "1b", 0.5, 0.5, 0.5]], "relaxed_in": "r²SCAN", "before_relaxation": {"source": "a calculated one from the Alexandria database", "space_group": "Pm-3m", "cell": {"a": 6.66}, "sites": [["Ba", "1a", 0, 0, 0], ["Ba", "3c", 0, 0.5, 0.5], ["Ag", "1b", 0.5, 0.5, 0.5]]}}, "notes_on_the_results": {"notes": ["Another structure of this formula, one from Alexandria in space group I4/m, lies 23 meV per atom below the crystal. That structure has a formation energy of −0.092 eV per atom and 52.1 Å³ per atom, and is listed with 5 atoms in its primitive cell. On its own mesh of k-points, that structure's gap is zero in r²SCAN.", "No lower state came from starting with parallel or opposed spins."]}, "run_times": {"relaxation_and_ground_state": ["The learned potential PET-MAD, first guess at the structure, which DFT may not use (5 atoms): 13 s on 4 vCPUs (Intel Xeon).", "r²SCAN single point, 7 runs: from 5 s (5 atoms, 108 k-points, light settings) to 33 s (10 atoms, 64 k-points, spin-polarised, light settings) on 4 vCPUs (AMD EPYC), summing to 1.7 min.", "r²SCAN relaxation, 2 runs (5 atoms): 12 s (128 k-points, 4 steps) and 12 s (500 k-points, 2 steps) on 4 vCPUs (AMD EPYC).", "r²SCAN single point with band energies (5 atoms, 256 k-points, bands at 48 k-points): 15 s on 4 vCPUs (AMD EPYC).", "Together these used 10 vCPU-minutes."]}}